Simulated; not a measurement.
{"formula": "ZrNi2Ir", "space_group": "Pmmn", "property": "relaxed structure and formation energy", "method": {"name": "r²SCAN", "program": "dft", "known_error": "On magnetic metals in our tests, it missed measured formation enthalpies by 0.08 eV per atom and volumes by 2% on average. Its competing phases and elements may have used any of our builds. Put on one zero, their energies agreed within 0.13 meV per atom in nine of ten, but about one magnetic run in fifty ended in another state."}, "notes": ["A learned potential took the relaxation's first steps, and DFT finished it. No distortion of lower symmetry was looked for, except any that an order of spins or orbitals brings, so the crystal may be unstable against one.", "The values with spin–orbit coupling rest on a further run, with no atom moved and the spins started along c. All the others leave it out.", "The hull is built from a list of measured and predicted phases of these elements, in the same method. Most of those were relaxed by a learned potential and then loosely by DFT, which in a few left the potential's cell as it was.", "In our tests the cohesive energies of 22 transition metals missed by 0.4 eV per atom on average, and a compound carries its elements' errors in proportion.", "The states at the Fermi level are averaged over about 0.1 eV.", "The formation energy is relative to ω-Zr (lower in r²SCAN than its usual form), ferromagnetic fcc Ni and fcc Ir.", "Our list of phases has no other structure of this formula, so none was compared."], "caution": "Some of these results are doubtful; see the notes after them.", "structure": {"origin_choice": 2, "cell": {"a": 4.288, "b": 5.43, "c": 4.808}, "sites": [["Zr", "2a", 0.25, 0.25, 0.1509], ["Ni", "4e", 0.25, 0.0111, 0.6492], ["Ir", "2b", 0.25, 0.75, 0.2084]], "relaxed_in": "r²SCAN", "before_relaxation": {"source": "a calculated one from the Alexandria database", "space_group": "Pmmn", "origin_choice": 2, "cell": {"a": 4.303, "b": 5.524, "c": 4.841}, "sites": [["Zr", "2a", 0.25, 0.25, 0.1512], ["Ni", "4e", 0.25, 0.01, 0.6496], ["Ir", "2b", 0.25, 0.75, 0.2101]]}}, "values": {"formation_energy_eV_per_atom": -0.522, "energy_above_hull_meV_per_atom": 39, "cohesive_energy_eV_per_atom": 6.05, "band_gap_eV": 0.0, "states_at_fermi_level_per_eV_per_atom": 0.66, "unenhanced_sommerfeld_coefficient_mJ_per_K2_per_mol_of_atoms": 1.56, "density_g_per_cm3": 11.89, "volume_Å3_per_atom": 13.99, "magnetic_order": "ferromagnetic", "kind_of_order_is_decided_in_this_method": true, "net_moment_μB_per_formula_unit": 0.59, "formation_energy_with_spin_orbit_eV_per_atom": -0.52, "band_gap_with_spin_orbit_eV": 0.0, "states_at_fermi_level_with_spin_orbit_per_eV_per_atom": 0.69, "dimensions_of_bonding": 3, "is_polar": false, "nearest_neighbours_Å": {"Ni–Ir": 2.55, "Zr–Ni": 2.72}, "neighbours": {"Zr": "8 Ni (2 at 2.72 and 6 at 2.74 Å) and 4 Ir (2 at 2.73 and 2 at 2.75 Å) [anticuboctahedron]", "Ni": "4 Ir (1 at 2.55, 2 at 2.60 and 1 at 3.04 Å), 4 Ni (2 at 2.58, 1 at 2.59 and 1 at 2.84 Å) and 4 Zr (1 at 2.72 and 3 at 2.74 Å) [anticuboctahedron]", "Ir": "8 Ni (2 at 2.55, 4 at 2.60 and 2 at 3.04 Å) and 4 Zr (2 at 2.73 and 2 at 2.75 Å) [anticuboctahedron]"}, "shortest_distances_of_other_pairs_Å": {"Zr–Zr": 3.75, "Ir–Ir": 4.0}, "lowest_mixture_of_other_formulas": [{"formula": "ZrNi3", "space_group": "P6_3/mmc", "share_of_atoms": 0.667, "formation_energy_eV_per_atom": -0.441, "structure_is_from": "the Materials Project"}, {"formula": "ZrIr3", "space_group": "Pm-3m", "share_of_atoms": 0.333, "formation_energy_eV_per_atom": -0.802, "structure_is_from": "the Materials Project"}], "energy_above_that_mixture_meV_per_atom": 39}, "notes_on_the_results": {"notes": ["DFT often gives a metal weak moments that the real one lacks, so this one's may not be real."]}, "run_times": {"relaxation_and_ground_state": ["The learned potential PET-OMat, first guess at the structure, which DFT may not use (8 atoms): 11 s on 4 vCPUs (AMD EPYC).", "r²SCAN single point, 11 runs (8 atoms): from 10 s (300 k-points, light settings) to 67 s (300 k-points, spin-polarised, light settings) on 4 vCPUs (Intel Xeon), summing to 4.9 min.", "r²SCAN single point, 7 runs (spin-polarised): from 16 s (16 atoms, 150 k-points, light settings) to 53 s (16 atoms, 392 k-points) on 16 vCPUs (Intel Xeon), summing to 3.6 min.", "r²SCAN relaxation, 4 runs: from 17 s (8 atoms, 336 k-points, 6 steps) to 37 s (16 atoms, 392 k-points, 7 steps) on 16 vCPUs (Intel Xeon), summing to 1.8 min.", "r²SCAN single point (8 atoms, 300 k-points, spin-polarised, light settings): 3.5 min on 4 vCPUs (Intel Xeon).", "r²SCAN single point, 9 runs (16 atoms, spin-polarised, light settings): from 38 s (150 k-points) to 2.8 min (160 k-points) on 16 vCPUs, summing to 13 min.", "r²SCAN single point with band energies (8 atoms, 784 k-points, bands at 320 k-points, spin-polarised): 27 s on 16 vCPUs (Intel Xeon).", "r²SCAN single point with density of states (8 atoms, 216 k-points, 1,728-point k-mesh for the density of states, spin-polarised): 25 s on 16 vCPUs (Intel Xeon).", "r²SCAN+SOC single point with density of states (8 atoms, 216 k-points, 1,728-point k-mesh for the density of states): 38 s on 16 vCPUs (Intel Xeon).", "Together these used 6.0 vCPU-hours."]}}